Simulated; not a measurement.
{"formula": "Y2RuGa8", "space_group": "P4/mmm", "property": "electric field gradients and quadrupole couplings", "method": {"name": "r²SCAN", "program": "dft", "known_error": "In our tests on 74 crystals, 83 quadrupole couplings of various elements lay typically 10% from the measured ones, and within 25% four times in five, though small ones can be far off."}, "notes": ["The gradients are for atoms at rest. Vzz is the tensor's principal value of largest size. A coupling is the size of eQVzz/h, for the isotope's tabulated quadrupole moment Q (Stone, IAEA, INDC(NDS)-0833, 2021). A site's number counts its element's sites in the structure's order."], "caution": "Some of these results are doubtful; see the notes after them.", "values": {"sites": {"Y": {"Vzz_1e21_V_per_m2": -0.94, "asymmetry": 0.0}, "Ru": {"Vzz_1e21_V_per_m2": -1.25, "asymmetry": 0.0, "isotope": "101Ru", "quadrupole_coupling_size_MHz": 13.9, "highest_NQR_line_MHz": 4.17}, "Ga1": {"Vzz_1e21_V_per_m2": 7.04, "asymmetry": 0.07, "Vzz_axis": "at right angles to c", "isotope": "69Ga", "quadrupole_coupling_size_MHz": 29.1, "highest_NQR_line_MHz": 14.6}, "Ga2": {"Vzz_1e21_V_per_m2": 6.05, "asymmetry": 0.0, "Vzz_axis": "along c", "isotope": "69Ga", "quadrupole_coupling_size_MHz": 25.0, "highest_NQR_line_MHz": 12.5}, "Ga3": {"Vzz_1e21_V_per_m2": 13.3, "asymmetry": 0.62, "Vzz_axis": "at right angles to c", "isotope": "69Ga", "quadrupole_coupling_size_MHz": 54.8, "highest_NQR_line_MHz": 29.1}}}, "structure": {"cell": {"a": 4.259, "c": 11.164}, "sites": [["Y", "2g", 0, 0, 0.3081], ["Ru", "1a", 0, 0, 0], ["Ga", "2e", 0, 0.5, 0.5], ["Ga", "2h", 0.5, 0.5, 0.3051], ["Ga", "4i", 0, 0.5, 0.1199]], "relaxed_in": "r²SCAN", "starting_structure": "a calculated one from the Alexandria database"}, "ground_state": {"method": "r²SCAN", "program": "dft", "energy_above_hull_meV_per_atom": 45, "magnetic_order": "none"}, "notes_on_the_results": {"notes": ["By Löwdin's projections, Ga1's p orbital along the axis of Vzz holds 0.55 electrons, and the two across it 0.72 each on average; Ga2's p orbital along the axis of Vzz holds 0.59 electrons, and the two across it 0.72 each on average; Ga3's p orbital along the axis of Vzz holds 0.50 electrons, and the two across it 0.74 each on average. These counts move charge from anions to cations, so they compare only between sites with like neighbours, and to about 0.03 electron. In our tests such counts followed large changes of a gradient, but not always those of about 10%.", "At Y and Ru, a coarser mesh of k-points may change the gradient by up to a quarter, or by 0.04 × 10²¹ V/m² where it is small."]}, "run_times": {"this_property": ["r²SCAN single point with electric field gradients (11 atoms, 968 k-points): 14 s on 16 vCPUs (AMD EPYC).", "r²SCAN single point with electric field gradients (11 atoms, 432 k-points): 19 s on 4 vCPUs (AMD EPYC).", "r²SCAN single point (11 atoms, 432 k-points): 26 s on 4 vCPUs (AMD EPYC).", "Together these used 6.7 vCPU-minutes."]}}